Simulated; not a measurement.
{"formula": "CsPd2Cl8", "space_group": "P2/m", "property": "Bader charges", "method": {"name": "r²SCAN+rVV10, with Bader's analysis of the density", "program": "our DFT code", "known_error": "In our tests on over 100 crystals, our DFT code's and VASP's mean charges of an element differed by 0.01 e in the median, and by about 0.3 e at most, in perchlorates, where our DFT code's match a calculation with all the electrons."}, "notes": ["Sites are numbered by element in the order of the structure's list, and are given only where an element's atoms differ by 0.05 e or more.", "A Bader charge is not an oxidation state: in a salt it's usually smaller, and in an alloy it also counts how the atoms share the space.", "Our own script averages the atoms' charges, and gives any maximum of the density on a bond between two like atoms of a non-metal or metalloid to those atoms.", "Electrons between the atoms, as in an electride, count as an atom's unless the density has a maximum there."], "caution": "The crystal's structure or ground state is in some doubt; see the notes after the results.", "structure": {"cell": {"a": 6.4, "b": 4.862, "c": 10, "beta": 94.43}, "sites": [["Cs", "1a", 0, 0, 0], ["Pd", "2n", 0.4519, 0.5, 0.6673], ["Cl", "2m", 0.4725, 0, 0.6916], ["Cl", "2n", 0.1481, 0.5, 0.7745], ["Cl", "2n", 0.2524, 0.5, 0.4602], ["Cl", "2n", 0.3461, 0.5, 0.1322]], "relaxed_in": "r²SCAN+rVV10", "starting_structure": "a calculated one from the Alexandria database"}, "values": {"mean_charges_e": {"Cs": 0.89, "Pd": 0.97, "Cl": -0.35}, "charges_of_unlike_sites_e": {"Cl1": -0.34, "Cl2": -0.4, "Cl3": -0.27, "Cl4": -0.4}, "mean_basin_volumes_Å3": {"Cs": 37.5, "Pd": 13.3, "Cl": 28.1}}, "ground_state": {"method": "r²SCAN+rVV10", "program": "our DFT code", "energy_above_hull_meV_per_atom": 77, "magnetic_order": "none"}, "notes_on_the_results": {"notes": ["The basins leave out 7% of the cell, where the density is under 0.001 electrons per bohr³.", "The remaining notes are on the crystal's structure and ground state.", "In our runs, under 1% of the halogen-rich crystals that began from a measured structure were metals without moments. So the real crystal may distort, split its valences or take moments, and have a gap, though HSE06 seldom opened one in such a metal's own structure."]}, "run_times": {"this_property": ["Our DFT code, r²SCAN+rVV10 single point with Bader charges (11 atoms, 280 k-points): 30 s on 16 vCPUs (Intel Xeon)."]}}